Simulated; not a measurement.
{"formula": "Tl3AsSe3", "space_group": "R3m", "property": "relaxed structure and ground state", "method": {"name": "vdW-DF2", "program": "VASP 6.6.1", "in_general": "The crystal is relaxed with density functional theory in VASP, a plane-wave PAW code, using vdW-DF2, a nonlocal van der Waals functional, with spin. DFT starts from a learned potential's guess (PET-MAD or PET-OMat) where that lies near the starting structure, and from the starting structure too where the guess goes far. A few collinear magnetic orders are tried wherever a moment survives, and the relaxation keeps the starting symmetry unless such an order lowers it. All this is at 0 K, for perfectly ordered crystals, without zero-point energy, spin–orbit coupling or a Hubbard U. VASP gives the energies, forces and stresses, and our own optimiser moves the atoms and the cell, with the stress corrected for the finite cutoff.", "caveats": ["Spin–orbit coupling, which is left out, may narrow or close this gap. In our tests on 202 insulators with thallium, pooled over methods from PBE and r²SCAN to hybrids and G₀W₀, it took 0.15 eV off the gap in the median, and up to 1.0."]}, "structure": {"cell": {"a": 10.595, "c": 7.489}, "sites": [["Tl", "9b", 0.1326, 0.8674, 0], ["As", "3a", 0, 0, 0.5828], ["Se", "9b", 0.123, 0.877, 0.4399]], "relaxed_in": "vdW-DF2", "starting_structure": "a calculated one from the Materials Project", "before_relaxation": {"space_group": "R3m", "cell": {"a": 10.11, "c": 7.133}, "sites": [["Tl", "9b", 0.1321, 0.8679, 0], ["As", "3a", 0, 0, 0.5914], ["Se", "9b", 0.1235, 0.8765, 0.4455]]}}, "values": {"volume_Å3_per_atom": 34.67, "density_g_per_cm3": 6.33, "formation_energy_eV_per_atom": -0.374, "band_gap_eV": 0.98, "least_direct_gap_eV": 0.98, "magnetic_order": "none"}, "notes_on_the_results": {"notes": ["Relaxed Tl₃AsSe₃: space group R3m, 7 atoms in the primitive cell, 34.67 Å³ per atom, 6.33 g/cm³", "Neighbours: Tl has 5 Se (1 at 3.30, 2 at 3.31 and 2 at 3.78 Å) [1 more Se at 4.20 Å]. As has 3 Se at 2.50 Å [AsSe₃ trigonal pyramid]. Se has 1 As at 2.50 Å and 5 Tl (1 at 3.30, 2 at 3.31 and 2 at 3.78 Å). The shortest Tl–As distance is 3.96 Å.", "Formation energy: −0.374 eV per atom, from hcp Tl (space group P6_3/mmc), grey As (space group R-3m) and trigonal Se (space group P3_121).", "Magnetism: no moments survive from a start with parallel spins.", "Band gap (vdW-DF2): 0.98 eV, direct, at the zone-boundary point k = (0, 1, 0.5). The valence bands are as high at a point near k = (0, 0.53, 0.55), to within 0.01 eV. Spin–orbit coupling, which is left out, may narrow or close this gap. In our tests on 202 insulators with thallium, pooled over methods from PBE and r²SCAN to hybrids and G₀W₀, it took 0.15 eV off the gap in the median, and up to 1.0. Here k is in the reciprocal axes of the conventional cell."]}, "run_times": {"this_calculation": ["VASP, vdW-DF2 single point (7 atoms, 3×3×3 k-mesh, spin-polarised, light settings): 31 s on 16 vCPUs (Intel Xeon).", "The learned potential PET-OMat, finite-difference Hessian to precondition DFT's relaxation, 2 runs (7 atoms): 11 s each on 4 vCPUs (AMD EPYC).", "VASP, vdW-DF2 relaxation, 2 runs (7 atoms, 5 steps): 1.9 min (3×3×3 k-mesh) and 1.9 min (100 k-points) on 16 vCPUs (AMD EPYC).", "VASP, vdW-DF2 single point with band energies (7 atoms, 100 k-points, bands at 114 k-points): 1.9 min on 16 vCPUs (AMD EPYC).", "Together these used 1.7 vCPU-hours."]}}